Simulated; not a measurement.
{"formula": "Sr4RhAg3", "space_group": "Pmm2", "property": "relaxed structure and formation energy", "method": {"name": "r²SCAN", "program": "dft", "known_error": "On alloys and other crystals with few anions or none in our tests, it missed measured formation enthalpies by 0.05 eV per atom and volumes by 1.5% on average. Its competing phases and elements may have used any of our builds. Put on one zero, their energies agreed within 0.13 meV per atom in nine of ten, but about one magnetic run in fifty ended in another state."}, "notes": ["A learned potential took the relaxation's first steps, and DFT finished it. No distortion of lower symmetry was looked for, except any that an order of spins or orbitals brings, so the crystal may be unstable against one.", "The hull is built from a list of measured and predicted phases of these elements, in the same method. Most of those were relaxed by a learned potential and then loosely by DFT, which in a few left the potential's cell as it was.", "In our tests the cohesive energies of 22 transition metals missed by 0.4 eV per atom on average, and a compound carries its elements' errors in proportion.", "The states at the Fermi level are averaged over about 0.1 eV.", "A label such as Sr1 counts that element's sites, in the structure's order.", "The formation energy is relative to fcc Sr (ferromagnetic in r²SCAN, unlike the real metal; the moments lower that metal by about 8 meV per Sr atom), fcc Rh and fcc Ag.", "Our list of phases has no other structure of this formula, so none was compared."], "values": {"formation_energy_eV_per_atom": -0.257, "energy_above_hull_meV_per_atom": 21, "cohesive_energy_eV_per_atom": 2.91, "band_gap_eV": 0.0, "states_at_fermi_level_per_eV_per_atom": 0.54, "unenhanced_sommerfeld_coefficient_mJ_per_K2_per_mol_of_atoms": 1.27, "density_g_per_cm3": 5.39, "volume_Å3_per_atom": 29.89, "magnetic_order": "none", "dimensions_of_bonding": 3, "is_polar": true, "nearest_neighbours_Å": {"Rh–Ag": 2.79, "Ag–Ag": 2.81, "Sr–Rh": 3.12, "Sr–Ag": 3.2}, "neighbours": {"Sr1": "1 Rh at 3.15 Å, 6 Ag (4 at 3.38 and 2 at 3.42 Å) and 4 Sr at 3.98 Å", "Sr2": "7 Ag (2 at 3.33, 4 at 3.34 and 1 at 3.40 Å) and 6 Sr (4 at 4.21 and 2 at 4.23 Å)", "Sr3": "2 Rh at 3.12 Å, 5 Ag (4 at 3.28 and 1 at 3.63 Å) and 6 Sr (2 at 3.80 and 4 at 4.21 Å)", "Sr4": "3 Ag (2 at 3.20 and 1 at 3.40 Å), 4 Rh at 3.31 Å and 6 Sr (2 at 3.80 and 4 at 3.98 Å)", "Rh": "2 Ag at 2.79 Å (114° apart) and 7 Sr (2 at 3.12, 1 at 3.15 and 4 at 3.31 Å)", "Ag1": "2 Rh at 2.79 Å (114° apart) and 7 Sr (2 at 3.20, 4 at 3.28 and 1 at 3.40 Å)", "Ag2 and Ag3": "2 Ag at 2.81 Å (112° apart) and 7 Sr at 3.33 to 3.63 Å"}, "lowest_mixture_of_other_formulas": [{"formula": "SrAg", "space_group": "Pnma", "share_of_atoms": 0.708, "formation_energy_eV_per_atom": -0.289, "structure_is_from": "the Materials Project"}, {"formula": "Sr5Rh2Ag", "space_group": "I4/mcm", "share_of_atoms": 0.167, "formation_energy_eV_per_atom": -0.232, "structure_is_by_analogy": true}, {"formula": "SrRh2", "space_group": "Fd-3m", "share_of_atoms": 0.125, "formation_energy_eV_per_atom": -0.278, "structure_is_from": "the Materials Project"}], "energy_above_that_mixture_meV_per_atom": 21}, "structure": {"cell": {"a": 4.416, "b": 4.668, "c": 11.604}, "sites": [["Sr", "1a", 0, 0, 0], ["Sr", "1b", 0, 0.5, 0.3043], ["Sr", "1c", 0.5, 0, 0.5385], ["Sr", "1d", 0.5, 0.5, 0.7969], ["Rh", "1a", 0, 0, 0.7284], ["Ag", "1b", 0, 0.5, 0.597], ["Ag", "1c", 0.5, 0, 0.2256], ["Ag", "1d", 0.5, 0.5, 0.09]], "relaxed_in": "r²SCAN", "before_relaxation": {"source": "a calculated one from the Alexandria database", "space_group": "Pmm2", "cell": {"a": 4.414, "b": 4.716, "c": 11.668}, "sites": [["Sr", "1a", 0, 0, 0], ["Sr", "1b", 0, 0.5, 0.3031], ["Sr", "1c", 0.5, 0, 0.5372], ["Sr", "1d", 0.5, 0.5, 0.7965], ["Rh", "1a", 0, 0, 0.7297], ["Ag", "1b", 0, 0.5, 0.594], ["Ag", "1c", 0.5, 0, 0.2281], ["Ag", "1d", 0.5, 0.5, 0.0874]]}}, "notes_on_the_results": {"notes": ["No lower state came from starting with parallel spins."]}, "run_times": {"relaxation_and_ground_state": ["The learned potential PET-MAD, first guess at the structure, which DFT may not use (8 atoms): 10 s on 4 vCPUs (AMD EPYC).", "r²SCAN single point, 5 runs (8 atoms): from 13 s (128 k-points, light settings) to 31 s (384 k-points) on 4 vCPUs (AMD EPYC), summing to 2.1 min.", "r²SCAN relaxation (8 atoms, 168 k-points, 4 steps): 14 s on 16 vCPUs (AMD EPYC).", "r²SCAN single point with band energies (8 atoms, 196 k-points, bands at 158 k-points): 14 s on 16 vCPUs (AMD EPYC).", "Together these used 16 vCPU-minutes."]}}